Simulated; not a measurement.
{"material": "Pm-3m LaMg(110) on Fm-3m PtSn₂(110)", "family": "joints between two conductors", "design": {"substrate": "PtSn2", "film": "LaMg", "fit": 1}, "method": "One abrupt interface between two stoichiometric slabs in vacuum, at 0 K, with the film strained to the substrate. Indices are on the axes of each space group's standard setting. Each crystal was relaxed beforehand in r²SCAN+rVV10 in VASP. The learned potential PET-MAD ranked its faces and endings, and with D3 chose the arrangement, and but for magnetic metals and some other magnets set the film's thinning and inner displacements and each slab's far face, which DFT holds as they are. r²SCAN+rVV10 in our DFT code (PAW, 480 eV, dipole correction) relaxed up to 6 Å on each side of the interface, and the same atoms of each slab alone, for up to three pairs of endings. The values are those of the pair with the highest work of separation less the cost of its two cuts, which is the potential's less what the bare slabs gain in DFT.", "check_against_measurements": {"summary": "The works were compared with published values for 30 pairs. The 6 pairs of solid elements, whose values rest on estimated surface energies, were 0.27 J/m² off (root mean square), but the 24 of a metal on a carbide, nitride or boride, mostly measured as liquid drops and then raised by 28% (the median by which the solid metals' calculated surface energies exceed their liquids' measured surface tensions), were 1.3 J/m² too high on average, and their differences hardly beat predicting none (1.15 against 1.26 J/m²). The work functions of 41 faces, nearly all of elements, were 0.31 eV off, and 0.11 eV too low on average. Works between other compounds, and the distance, are unchecked. About a fifth of the library was added after this comparison: most of its magnets, ordered alloys and semimetals, every crystal of over 24 atoms, and those with Pr, Nd or a noble gas.", "properties": {"work of separation": {"bar": "missed, with an error in a change of 1.18 J/m², against a bar of 0.45 and 1.44 for predicting no change", "least_change_taken_as_resolved": "1.45 J/m²"}, "contact potential": {"bar": "missed, with an error in a change of 0.41 eV, against a bar of 0.30 and 0.82 for predicting no change", "least_change_taken_as_resolved": "0.45 eV"}}}, "warnings": ["Nothing tests how far the two crystals would react in time, or whether this interface could be grown. Other faces, endings or oxygen contents can give very different values."], "substrate": {"formula": "PtSn2", "space_group": "Fm-3m", "lattice_lengths_A": [6.455, 6.455, 6.455], "face": "(110)", "cells_in_the_ending": 1, "outer_planes_before_relaxing": "PtSn₂, PtSn₂ at 2.3 Å", "on_the_relaxed_bare_face": "each element's outermost atom lies at a depth of 0.0 Å for Sn and 0.4 Å for Pt", "bare_work_function_eV": 4.51}, "film": {"formula": "LaMg", "space_group": "Pm-3m", "lattice_lengths_A": [3.963, 3.963, 3.963], "face": "(110)", "cells_in_the_ending": 1, "outer_planes_before_relaxing": "LaMg, LaMg at 2.8 Å", "on_the_relaxed_bare_face": "each element's outermost atom lies at a depth of 0.0 Å for Mg and 0.2 Å for La", "note": "The lattice lengths are the unstrained crystal's, and the bare levels the strained film's.", "bare_work_function_eV": 3.4}, "fit": "4 cells of LaMg(110) on 3 of PtSn₂(110), with [001] along [1-1-2], in 88.4 Å² and 94 atoms; the film is strained by −0.3% and −0.3% in the plane and +0.3% along its normal", "values": {"work_of_separation_J_per_m2": 2.05, "shortest_distance_across_A": 2.75, "contact_potential_eV": -1.11}, "standard_errors": {}, "definitions": {"work_of_separation_J_per_m2": "The energy to part the interface into two relaxed slabs, with the film still strained.", "shortest_distance_across_A": "The shortest distance between an atom of the substrate and one of the film.", "contact_potential_eV": "The film's work function less the substrate's, on the bare faces that join."}, "search": ["the learned potential PET-MAD, with D3's dispersion, relaxed 32 placings, and has a work of separation of 2.18 J/m² for this one", "PtSn₂ ends, before relaxing and in one cell of its face, in PtSn₂, PtSn₂ at 2.3 Å", "LaMg ends, before relaxing and in one cell of its face, in LaMg, LaMg at 2.8 Å"], "other_endings": [], "bonding": "shortest distance across 2.75 Å (Mg–Pt, the film's atom first); contacts within 1.17 times their covalent radii and 0.7 Å of both atoms' shortest: Mg–Pt 2.3 per nm² at 2.75 Å, La–Pt 1.1 per nm² at 2.89 Å, Mg–Sn 9.1 per nm² at 3.13–3.24 Å, La–Sn 9.1 per nm² at 3.17–3.41 Å", "structure": {"cell_A": [[4.564, 6.455, 0.0], [-9.129, 6.455, 0.0], [0.0, 0.0, 38.4]], "symbols": "Pt Sn Sn Pt Sn Sn Pt Sn Sn Pt Sn Sn Pt Sn Sn Pt Sn Sn Pt Sn Sn Pt Sn Sn Pt Sn Sn Pt Sn Sn Pt Sn Sn Pt Sn Sn Pt Sn Sn Pt Sn Sn Pt Sn Sn Pt Sn Sn Pt Sn Sn Pt Sn Sn La Mg La Mg La Mg La Mg La Mg La Mg La Mg La Mg La Mg La Mg La Mg La Mg La Mg La Mg La Mg La Mg La Mg La Mg La Mg La Mg", "substrate_atoms": 54, "positions_from_the_learned_potential_A": [[-2.29, 9.69, 6.9], [-4.57, 11.32, 6.65], [-4.57, 8.04, 6.64], [-4.56, 6.46, 9.08], [-2.28, 8.05, 9.0], [-6.85, 4.87, 9.0], [-2.28, 9.68, 11.29], [-4.56, 11.3, 11.29], [-4.56, 8.07, 11.29], [-4.56, 6.45, 13.58], [-2.28, 8.07, 13.58], [-2.28, 11.3, 13.58], [-2.28, 9.68, 15.87], [-4.5, 11.37, 15.92], [-4.56, 8.18, 15.73], [-4.56, 6.45, 17.71], [-2.33, 8.06, 18.23], [-6.79, 4.83, 18.23], [2.28, 3.23, 6.9], [-0.0, 4.87, 6.65], [-0.0, 1.59, 6.64], [-0.0, 0.0, 9.08], [-6.85, 8.05, 9.0], [2.28, 4.87, 9.0], [-6.85, 9.68, 11.29], [0.0, 4.84, 11.29], [-0.0, 1.61, 11.29], [0.0, 0.0, 13.58], [-6.85, 8.07, 13.58], [2.28, 4.84, 13.58], [2.31, 3.27, 15.86], [-0.02, 4.8, 15.85], [0.03, 1.65, 15.84], [-0.04, 0.16, 18.11], [-6.71, 8.02, 18.23], [2.42, 4.83, 18.14], [-2.29, 3.23, 6.9], [-4.57, 4.87, 6.65], [-0.0, 8.04, 6.64], [-0.0, 6.46, 9.08], [2.28, 8.05, 9.0], [-2.28, 4.87, 9.0], [-2.28, 3.23, 11.29], [-4.56, 4.84, 11.29], [-0.0, 8.07, 11.29], [0.0, 6.45, 13.58], [2.28, 8.07, 13.58], [-2.28, 4.84, 13.58], [-2.31, 3.18, 15.86], [-4.57, 4.72, 15.73], [-0.06, 7.99, 15.92], [0.05, 6.29, 18.11], [2.15, 8.1, 18.14], [-2.39, 4.87, 18.21], [-4.53, 6.45, 31.76], [-1.1, 6.45, 31.75], [-2.25, 4.84, 29.04], [-3.39, 8.07, 29.07], [-4.54, 6.46, 26.25], [-1.12, 6.46, 26.25], [-2.22, 4.87, 23.43], [-3.49, 7.94, 23.56], [-4.56, 6.46, 20.6], [-1.01, 6.49, 20.62], [0.04, 3.22, 31.76], [-5.67, 9.68, 31.75], [-6.82, 8.07, 29.04], [1.17, 4.84, 29.07], [0.03, 3.23, 26.25], [-5.68, 9.69, 26.25], [-6.85, 8.04, 23.38], [1.08, 4.67, 23.3], [0.04, 3.21, 19.79], [-5.66, 9.81, 20.65], [-2.25, 9.68, 31.76], [-3.38, 3.22, 31.75], [0.03, 8.07, 29.04], [-5.67, 4.84, 29.07], [-2.26, 9.69, 26.25], [-3.4, 3.23, 26.25], [0.02, 8.07, 23.56], [-5.57, 4.97, 23.57], [-2.19, 9.65, 21.13], [-3.3, 3.18, 20.72], [2.32, 6.45, 31.76], [-7.95, 6.45, 31.75], [-4.53, 11.29, 29.04], [-1.11, 1.61, 29.07], [2.31, 6.46, 26.25], [-7.96, 6.46, 26.25], [-4.53, 11.29, 23.56], [-1.02, 1.78, 23.28], [2.28, 6.46, 20.83], [-8.13, 6.3, 20.61]], "relaxed_positions_A": [[-2.29, 9.69, 6.9], [-4.57, 11.32, 6.65], [-4.57, 8.04, 6.64], [-4.56, 6.46, 9.08], [-2.28, 8.05, 9.0], [-6.85, 4.87, 9.0], [-2.28, 9.68, 11.29], [-4.56, 11.3, 11.29], [-4.56, 8.07, 11.29], [-4.56, 6.45, 13.58], [-2.28, 8.07, 13.58], [-2.28, 11.3, 13.58], [-2.29, 9.68, 15.85], [-4.52, 11.37, 15.91], [-4.57, 8.16, 15.76], [-4.56, 6.44, 17.78], [-2.33, 8.05, 18.22], [-6.81, 4.85, 18.21], [2.28, 3.23, 6.9], [-0.0, 4.87, 6.65], [-0.0, 1.59, 6.64], [-0.0, 0.0, 9.08], [-6.85, 8.05, 9.0], [2.28, 4.87, 9.0], [-6.85, 9.68, 11.29], [0.0, 4.84, 11.29], [0.0, 1.61, 11.29], [0.0, 0.0, 13.58], [-6.85, 8.07, 13.58], [2.28, 4.84, 13.58], [2.31, 3.27, 15.87], [-0.01, 4.82, 15.88], [0.02, 1.64, 15.87], [-0.01, 0.11, 18.12], [-6.75, 8.02, 18.27], [2.37, 4.83, 18.16], [-2.29, 3.23, 6.9], [-4.57, 4.87, 6.65], [-0.0, 8.04, 6.64], [-0.0, 6.46, 9.08], [2.28, 8.05, 9.0], [-2.28, 4.87, 9.0], [-2.28, 3.23, 11.29], [-4.56, 4.84, 11.29], [0.0, 8.07, 11.29], [0.0, 6.45, 13.58], [2.28, 8.07, 13.58], [-2.28, 4.84, 13.58], [-2.31, 3.19, 15.86], [-4.56, 4.74, 15.76], [-0.04, 8.0, 15.92], [0.03, 6.36, 18.13], [2.22, 8.1, 18.16], [-2.34, 4.88, 18.26], [-4.53, 6.45, 31.86], [-1.1, 6.45, 31.85], [-2.25, 4.84, 29.14], [-3.39, 8.07, 29.17], [-4.54, 6.46, 26.35], [-1.12, 6.46, 26.35], [-2.28, 4.91, 23.51], [-3.43, 8.07, 23.64], [-4.55, 6.47, 20.67], [-1.0, 6.51, 20.67], [0.03, 3.22, 31.86], [-5.67, 9.68, 31.85], [-6.82, 8.07, 29.14], [1.17, 4.84, 29.17], [0.02, 3.23, 26.35], [-5.68, 9.69, 26.35], [-6.81, 8.01, 23.48], [1.03, 4.63, 23.38], [0.05, 3.21, 20.01], [-5.69, 9.8, 20.73], [-2.25, 9.68, 31.86], [-3.39, 3.22, 31.85], [0.03, 8.07, 29.14], [-5.67, 4.84, 29.17], [-2.26, 9.69, 26.35], [-3.4, 3.23, 26.35], [0.06, 8.03, 23.6], [-5.66, 4.86, 23.65], [-2.19, 9.66, 21.02], [-3.29, 3.17, 20.76], [2.32, 6.45, 31.86], [-7.95, 6.45, 31.85], [-4.54, 11.29, 29.14], [-1.11, 1.61, 29.17], [2.31, 6.46, 26.35], [-7.96, 6.46, 26.35], [-4.58, 11.33, 23.6], [-0.99, 1.83, 23.37], [2.28, 6.47, 20.88], [-8.12, 6.31, 20.66]], "largest_force_eV_per_A": 0.019}, "run_times": ["structure search with the learned potential PET-MAD and D3 (94 atoms): 83 s on 16 vCPUs (Intel Xeon).", "r²SCAN+rVV10 relaxation of a slab in our DFT code, 3 runs (40 to 94 atoms): 65 to 161 s each on 16 vCPUs (AMD EPYC, Intel Xeon).", "r²SCAN+rVV10 single point of a slab in our DFT code, 3 runs (40 to 94 atoms): 37 to 178 s each on 16 vCPUs (AMD EPYC)."]}